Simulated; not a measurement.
{"formula": "Sr3RuO6", "space_group": "R-3", "property": "lattice thermal conductivity", "of": {"temperature_K": 300}, "method": {"name": "the phonons' Boltzmann equation with three-phonon, four-phonon and isotope scattering but none by electrons or spins, and wave-like tunnelling between branches, on forces from r²SCAN", "program": "The DFT code, phono3py 4.13 and FourPhonon 1.3, with our own scripts for the force constants", "known_error": "In our test on six metals, against the lattice's part in published calculations that have the electrons' scattering, three came within 15% and three were about 2 to 4 times too high, and four carbides and nitrides that we checked for their high values were 4 to 9 times too high."}, "notes": ["The crystal is taken as perfectly ordered, and any mixing of its elements on one kind of site, as in a solid solution, would usually lower the conductivity, and greatly if their masses differ widely.", "The conductivity is a mean over directions, for the perfect lattice as it is at 0 K, whether or not that survives to this temperature.", "The force constants were fitted to the forces in 70 randomly displaced supercells, without the long-range forces of Born charges, which need a gap.", "The forces are those of the ferromagnetic state that was calculated, at 0 K. Heat that the spins carry is left out, and so is their scattering of phonons. That scattering would lower the lattice's part, above all where the spins are disordered.", "In r²SCAN the crystal has no gap, or one of under 0.1 eV. Heat that electrons carry, which is most of a good metal's, is left out, and so is their scattering of phonons. In our test, InAs, InSb and black phosphorus, whose calculated gaps are under 0.1 eV, came within 13% of their measured conductivities. Cu, TiC and θ-TaN came within 15% of the lattice's part in published calculations that have that scattering, but W was 4 times as high. Al was about 2 to 3.5 times as high as published even without it. TiN, HfN, TaC and NbC, which were checked for their high values, were 4 to 9 times as high as published lattice parts.", "The strongest bonds set the cubic forces' share, which says little of a loosely held atom.", "The carriers' medians are weighted by the heat that each mode carries, and that of the free path needn't be the product of the other two. These medians follow whichever modes still carry the heat, so more scattering can raise them.", "Branches are counted from the lowest at each wavevector.", "The phonons' mesh has 375 wavevectors, and a listed mode's share of the heat is that of all its equivalent wavevectors together. The modes nearest Γ also stand for the longer waves that the mesh misses, so their shares, and those of the lowest frequencies, depend on the mesh.", "Tunnelling between branches is in the conductivity, and is left out of the shares of the heat and of the medians.", "An element's sites are numbered in the order in which the structure lists them.", "The heat capacity and the diffusivity too are the vibrations' alone.", "The supercells' electrons are smeared by 0.2 eV, which weakens any anomaly that comes from the Fermi surface.", "Wavevectors q are in the reciprocal axes of the conventional cell.", "The remaining notes are on the crystal's structure and ground state.", "Without a U, r²SCAN can turn an insulating oxide or halide with moments into a metal.", "r²SCAN can give a metal moments that are too large, or that the real one lacks, and can choose the wrong order."], "caution": "Some of these results are doubtful; see the notes after them.", "structure": {"cell": {"a": 9.814, "c": 11.336}, "sites": [["Sr", "18f", 0.0414, 0.2696, 0.2021], ["Ru", "3a", 0, 0, 0], ["Ru", "3b", 0, 0, 0.5], ["O", "18f", 0.0256, 0.1755, 0.4061], ["O", "18f", 0.0266, 0.1728, 0.9018]], "relaxed_in": "r²SCAN", "starting_structure": "a calculated one from the Alexandria database"}, "values": {"conductivity_W_per_m_K": 4.8, "conductivity_by_axis_W_per_m_K": {"a": 5.3, "b": 5.3, "c": 3.9}, "isotopically_pure_conductivity_W_per_m_K": 4.8, "conductivity_in_100_nm_grains_W_per_m_K": 2.9, "conductivity_by_axis_within_one_100_nm_grain_W_per_m_K": {"a": 3.1, "b": 3.1, "c": 2.5}, "frequency_below_which_heat_is_carried_in_100_nm_grains_cm-1": {"50%": 56, "90%": 153}, "percent_of_heat_by_the_lowest_three_branches_in_100_nm_grains": 71, "lattice_thermal_diffusivity_mm2_per_s": 2.2, "isochoric_heat_capacity_MJ_per_m3_K": 2.17, "heat_carriers": {"median_free_path_nm": 58, "median_speed_km_per_s": 2.7, "median_lifetime_ps": 20, "percent_of_heat_capacity_that_carries_half_the_heat": 0.5}, "frequency_below_which_heat_is_carried_cm-1": {"50%": 47, "90%": 118}, "percent_of_heat_by_frequency_cm-1": {"0 to 20": 7, "20 to 40": 27, "40 to 60": 36, "60 to 80": 12, "80 to 100": 6, "100 to 120": 3, "120 to 140": 2, "140 to 160": 2, "160 to 180": 1, "over 180": 4}, "percent_of_heat_by_branch": {"1": 22, "2": 32, "3": 29, "4": 2, "5": 2, "6": 2, "7 to 60": 13}, "modes_that_carry_the_most_heat": [{"branch": 3, "at": "q = (1/5, 0, 0)", "equivalent_wavevectors": 6, "frequency_cm-1": 44, "speed_km_per_s": 5.5, "lifetime_ps": 35, "percent_of_heat": 9.7}, {"branch": 2, "at": "q = (1/5, 0, 0)", "equivalent_wavevectors": 6, "frequency_cm-1": 25, "speed_km_per_s": 3.1, "lifetime_ps": 72, "percent_of_heat": 6.3}, {"branch": 3, "at": "q = (0, 1/5, 1/5)", "equivalent_wavevectors": 6, "frequency_cm-1": 53, "speed_km_per_s": 5.2, "lifetime_ps": 24, "percent_of_heat": 4.7}, {"branch": 2, "at": "q = (1/5, 0, 1/5)", "equivalent_wavevectors": 6, "frequency_cm-1": 28, "speed_km_per_s": 3.0, "lifetime_ps": 59, "percent_of_heat": 3.8}, {"branch": 3, "at": "q = (1/5, 0, 1/5)", "equivalent_wavevectors": 6, "frequency_cm-1": 52, "speed_km_per_s": 5.1, "lifetime_ps": 19, "percent_of_heat": 3.6}, {"branch": 1, "at": "q = (1/5, 0, 0)", "equivalent_wavevectors": 6, "frequency_cm-1": 18, "speed_km_per_s": 2.3, "lifetime_ps": 73, "percent_of_heat": 3.5}, {"branch": 2, "at": "q = (0, 1/5, 1/5)", "equivalent_wavevectors": 6, "frequency_cm-1": 27, "speed_km_per_s": 3.0, "lifetime_ps": 42, "percent_of_heat": 2.8}, {"branch": 3, "at": "q = (0, 0, 1/5)", "equivalent_wavevectors": 2, "frequency_cm-1": 30, "speed_km_per_s": 4.9, "lifetime_ps": 41, "percent_of_heat": 2.3}], "heat_capacity_weighted_anharmonic_linewidth_percent_of_frequency": 2.4, "cubic_forces_at_classical_thermal_displacements_percent_of_harmonic": 16, "four_phonon_percent_of_heat_carrying_phonons_scattering": 4, "tunnelling_percent_of_conductivity": 7}, "ground_state": {"method": "r²SCAN", "program": "dft", "energy_above_hull_meV_per_atom": 49, "magnetic_order": "ferromagnetic"}, "notes_on_the_results": {"notes": ["Its phonons live so long that scattering by electrons, which is left out, may well dominate. So the conductivity may be several times too high, and fall too fast with temperature.", "The conductivity would be 4% higher without four-phonon scattering, and unchanged in the relaxation-time approximation.", "Our own correction for the longest sound waves, which phono3py's mesh samples poorly, gives 17% of the conductivity.", "The grains' walls are taken to scatter every phonon. The conductivity in grains includes 0.33 W/(m K) of tunnelling, which was calculated again with the walls' scattering added to the modes' widths. The values by axis within one grain include tunnelling.", "Tunnelling isn't calculated again for the mean values without four-phonon scattering and with one isotope of each element, but is held at 0.34 W/(m K).", "By the fitted force constants, the lowest optical mode at Γ is 90 cm⁻¹, with 61% of its kinetic energy on Sr, 24% on Ru (15% on Ru1) and 15% on O (10% on O2); and the lowest mode of the waves that double the cell, at q = (1/2, 0, 1/2), is 55 cm⁻¹, with 64% of its kinetic energy on Sr, 20% on Ru (20% on Ru2) and 16% on O (14% on O1). A mode can be low because its atoms are heavy, so these shares needn't show which atom is held most loosely.", "A separate calculation of its harmonic spectrum, by frozen waves, found no imaginary mode at its own wavevectors.", "The remaining notes are on the crystal's structure and ground state.", "The crystal lies 49 meV per atom above another structure of this formula, one built by analogy with a form of Sr₃WO₆, in space group P1.", "The Ru ions lie on a symmetry axis and, by a rough count from the net moment, may have their d level partly filled. Uniform strains that split it led to no clearly lower state, but no run started from a Jahn–Teller distortion that alternates from ion to ion. So r²SCAN could have missed a gap that needs such a distortion, or an order of the orbitals or charges.", "The ground state leaves out spin–orbit coupling, which is strong on Ru, and can change or remove the moments, and with them the order and any gap."]}, "run_times": {"this_property": ["Drawing of randomly displaced supercells: 3 s on 4 vCPUs (AMD EPYC).", "r²SCAN single point, 74 runs (spin-polarised): from 50 s (60 atoms, 18 k-points) to 6.1 min (100 atoms, 36 k-points) on 16 vCPUs (AMD EPYC), summing to 2.3 h.", "phono3py and FourPhonon, phonon Boltzmann transport with three-phonon scattering and randomly sampled four-phonon processes, after a fit of force constants to given forces (20 atoms, 375 three-phonon q-points): 4.2 min on 16 vCPUs (AMD EPYC).", "Together these used 38 vCPU-hours."]}}